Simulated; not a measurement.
{"formula": "YPtCu", "space_group": "Cmcm", "property": "optical response and colour of a metal", "method": {"name": "r²SCAN", "program": "dft", "known_error": "In our tests on 21 metals, its reflectance near 633 nm missed the measured one by 4 percentage points in the median, but by 19 to 28 in copper, TiN and AuAl₂, and in an earlier test by 38 in VN."}, "notes": ["The spectrum is that of independent particles, without local fields or spin–orbit coupling. The free electrons' damping isn't calculated, but taken as 0.1 eV. The transitions between bands are smeared by 0.1 eV, and their lifetimes, which would smooth peaks and dips, are left out.", "A reflectance is a flat surface's at normal incidence, and the colour is that of its mirror reflection in daylight. They and ε are means over polarisations. The film is free-standing and has that mean ε, and the sunlight is AM1.5G. The sphere is far smaller than the wavelength, and a value for a range is a mean over photon energy.", "r²SCAN puts the filled d bands of Cu too high, so any transitions from them begin too low, in a true metal by some tenths of an eV.", "The lowest plasmon is taken as the first energy at which ε₁ rises through zero with an ε₂ under 2, or under 5 if that zero is sharp. The strongest peak of energy loss can lie far higher. Over 8 eV ε₁ often grazes zero, so the plasmon can be many eV wide, and another zero could have counted. Its energy hasn't been tested against measurement."], "values": {"unscreened_plasma_energy_of_free_electrons_eV": 3.93, "least_unscreened_plasma_energy_over_polarisations_eV": 3.12, "polarisation_of_plasmon_and_onset": "along a", "lowest_plasmon_eV": 12.32, "interband_onset_eV": null, "reflectance_percent": {"450 nm": 48, "550 nm": 48, "633 nm": 51, "650 nm": 53}, "permittivity_at_633_nm": {"ε1": -2.9, "ε2": 13}, "interband_ε2": {"0.5 eV": 87, "0.75 eV": 64, "1 eV": 37, "1.25 eV": 22, "1.5 eV": 16, "2 eV": 12, "3 eV": 12, "5 eV": 6.7}, "plasmonic_quality_−ε1/ε2_at_633_nm": 0.23, "colour_CIELAB": {"L*": 75, "a*": 2, "b*": 1, "C*": 2}, "sunlight_absorbed_by_an_opaque_piece_percent": 40, "daylight_through_a_10_nm_film_percent": 33, "width_of_hyperbolic_range_eV": 0.0, "absorption_of_a_small_sphere_in_water_um2_per_um3": {"400 to 700 nm": 19, "700 to 1350 nm": 6.1}, "mean_interband_ε2_from_800_to_2500_nm": 42}, "structure": {"cell": {"a": 4.186, "b": 9.788, "c": 5.45}, "sites": [["Y", "4c", 0, 0.2965, 0.25], ["Pt", "4c", 0, 0.595, 0.25], ["Cu", "4a", 0, 0, 0]], "relaxed_in": "r²SCAN", "starting_structure": "a calculated one from the Alexandria database"}, "ground_state": {"method": "r²SCAN", "program": "dft", "energy_above_hull_meV_per_atom": 41, "magnetic_order": "none"}, "notes_on_the_results": {"notes": ["The free electrons' plasma energy is 3.93 eV (4.5 along a, 3.1 along b and 4.1 along c). The plasmon is given for light polarised along a, where the crystal conducts best. That polarisation's ε₁ first rises through zero at 6.26 eV, but with an ε₂ of 3.8 that is too damped to count as a plasmon. With such a loss a zero counts only if its width is under a fifth of its energy, and this one's width is 4.39 eV. The lowest zero that is sharp, or has little loss, is the plasmon at 12.32 eV.", "For light polarised along a, the ε₂ of the transitions between bands is already over 1 at 0.3 eV, the lowest energy that is looked at, so no onset is given. A clear window, in which it stays under 1 just above the plasmon, is looked for only where the plasmon lies under 5 eV.", "At 633 nm, by axis, ε is −8.9 + 13i along a, 1.8 + 10i along b and −1.5 + 15i along c. Depending on the polarisation, it reflects 64% along a, 40% along b and 51% along c, a contrast of 24 points.", "The absorption of a small sphere of it in water has no strong, clear peak between 0.5 and 5 eV, but rises to 70 μm² per μm³ by 5 eV. The sphere's plasmon needs ε₁ near −3.5 and a small ε₂.", "From 1.77 eV to 3.53 eV, ε₁ is negative for one polarisation and positive for another, and that is the widest of several such stretches. But to count as hyperbolic it has to be larger in size than ε₂ in both, and no such range is 0.05 eV wide. Within that stretch it comes nearest at 2.35 eV, where ε is −4.2 + 10i along a, 4.3 + 10i along b and −0.13 + 19i along c."]}, "run_times": {"this_property": ["r²SCAN single point with independent-particle optics (6 atoms, 600 k-points, 300-point k-mesh for the optics, 104 bands, k·p interpolation between the k-points): 1.8 min on 4 vCPUs (AMD EPYC)."]}}